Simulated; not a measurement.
{"step": "MoBr* + H* → Mo* + HBr*", "face": "tetragonal MoSi₂(112)", "about": "Part of a network of reactions for the thermal atomic layer deposition of MoSi2 on itself. The slab was cut from the crystal at rev-vdW-DF2's lattice (a = 3.215, c = 7.867 Å), and is 8.3 Å thick, with its lowest 57% of atoms held and Si outermost. In rev-vdW-DF2 it had the lowest surface energy of 19 endings of 9 low-index faces that aren't polar, each in its smallest cell, at chemical potentials midway between those of the film's equilibria with its two neighbouring solids. In rev-vdW-DF2's tests of this slab with Cl, CO and an adatom, a finer k-mesh than the energies' moved an energy of adsorption by up to 0.02 eV (1.8%), a wider cell (where the site was the same) by 0.03 eV (2.3%), and more held layers by 0.09 eV (7.4%), where the percentages are of those energies' mean size. Its outer atoms shift off their symmetric places, in patterns that lie within 0.02 eV a cell of one another. The film is taken to be this form of the crystal, though it may grow in another, or be amorphous.", "method": "Plane-wave PAW DFT in our DFT code. rev-vdW-DF2 made the structures and vibrations, from starts that learned potentials proposed, and r²SCAN+rVV10, optB88-vdW and RPBE are single points on those structures. optB88-vdW is close kin to rev-vdW-DF2, so their agreement shows little, and RPBE has no dispersion, so it binds large fragments too weakly. A star marks what is adsorbed. Each fragment is alone in its cell on a clean face, where a film that grows is crowded and rough. Energies are electronic, with no zero-point energy unless they say so. The slab is Mo24Si60, with its lowest 48 atoms held, in a cell of 1.24 nm² by 25 Å, with a dipole correction. Its k-mesh is 2×2 shifted for structures and 3×3 for energies, which are extrapolated from a Gaussian smearing of 0.2 eV. Each energy had a search for lower electronic states. rev-vdW-DF2's also tested for a magnet, and the other methods have spin only where it found one. Wavenumbers are with the slab held still, so by the reduced mass the stretch of a bond to one of its atoms is too low, by up to about half where that atom is much the lighter. Reactants and products are each at their lowest found, and apart, from runs that aren't among those timed here. Atoms count as bonded within 1.22 times the sum of their covalent radii plus 0.1 Å, and hollows of different stacking aren't told apart.", "search": "The learned potential PET-MAD began 18 scans and 40 guesses with the bonds half made, and refined the lowest, which it also tried at 24 other places. Another learned potential climbed from 32 copies of the lowest tops. DFT tried 4 of the lowest paths, and a lower one may exist. Moves between sites and conformers are taken to be faster than the step. One calculator jumped between all these structures, which is the likely cause of any warning on its trajectory's energy.", "known_errors": ["Against 15 barriers of small molecules on Ru, Rh, Ir and NiAl, derived from measurements (three are those of functionals that match molecular beams, one of them RPBE), the mean absolute error was 0.41 eV (46% of the mean size) in rev-vdW-DF2, 0.50 (55%) in r²SCAN+rVV10, 0.35 (39%) in optB88-vdW and 0.16 (18%) in RPBE. On average rev-vdW-DF2 put the 7 from the gas 0.56 eV (77%) too low, the 5 splittings on the surface 0.29 eV (31%) too low and the 3 recombinations 0.28 eV (22%) too high. In rev-vdW-DF2, 29 differences between them of over 0.2 eV (0.87 on average) were 58% off, and 86% had the right sign. So rev-vdW-DF2 missed our pass mark (0.2 eV and 25%, with differences under 50% off and 85% right in sign). RPBE met it. Trends between faces are barely tested. No measured case had a halogen, a precursor or a large ligand, or was on Mo or a silicide.", "In all 26 whole reactions that were checked against tabulated enthalpies (of metal halides, carbonyls and RuO₄), all four methods put the way from the gaseous precursor to the film too far uphill, by a mean 1.6 to 1.9 eV a molecule (47% to 57% of the mean size). Their spread doesn't show this error, and how it's shared among the steps is unknown.", "A random 162 steps were searched again on PET-MAD alone, about three times as hard and from another seed. In rev-vdW-DF2 its top was over 0.1 eV lower (about 14% of a typical barrier) in 24, and that much higher in 11. Only 10 of the lower ones were converged saddles that lead to the products, and those were at most 0.5 eV lower.", "As a test of the program alone, VASP made r²SCAN+rVV10 single points on the same structures for 1099 steps of smaller fragments without spin. Its barriers differed from our DFT code's by a mean 0.004 eV (0.6% of their mean size), and by at most 0.03."], "outcome": "The top is a saddle that was converged on DFT's forces, with a negative curvature along its mode. DFT relaxations from its two sides gave the structures before and after it. Those could stop at 0.05 eV/Å, so either may be a shelf and no true minimum.", "top_above_the_reactants_eV": {"rev-vdW-DF2": 2.61, "r²SCAN+rVV10": 2.82, "optB88-vdW": 2.67, "RPBE": 2.68, "range": "0.21 eV, 8% of their mean size (0.21 eV without RPBE)"}, "reaction_energy_eV": {"rev-vdW-DF2": 2.47, "r²SCAN+rVV10": 2.69, "optB88-vdW": 2.52, "RPBE": 2.48, "range": "0.22 eV, 9% of their mean size (0.22 eV without RPBE)", "signs": "agree"}, "rates": {"about": "By transition-state theory, at kT/h over the highest in free energy of the top and the two sides, with no tunnelling, diffusion or count of equivalent paths. Where two fragments meet, a constant is per site, and is to be multiplied by both coverages. The adsorbate's atoms vibrate harmonically on a rigid slab, with imaginary modes and those under 50 cm⁻¹ raised to that, which understates the entropy of what is loosely bound.", "°C": [200, 300, 400], "forward": {"rev-vdW-DF2_zero_point_change_to_the_top_eV": -0.11, "rev-vdW-DF2_prefactor_over_the_top_at_300_°C_per_s": "6.1e+12", "log10_rate_constant_per_s": {"rev-vdW-DF2": [-13.9, -9.2, -5.9], "r²SCAN+rVV10": [-16.2, -11.1, -7.5], "optB88-vdW": [-14.6, -9.8, -6.3], "RPBE": [-14.7, -9.8, -6.4], "range": [2.3, 1.9, 1.6], "range_without_RPBE": [2.3, 1.9, 1.6]}}, "backward": {"rev-vdW-DF2_zero_point_change_to_the_top_eV": -0.07, "rev-vdW-DF2_prefactor_over_the_top_at_300_°C_per_s": "8.0e+11", "log10_rate_constant_per_s": {"rev-vdW-DF2": [11.2, 11.3, 11.4], "r²SCAN+rVV10": [11.2, 11.3, 11.4], "optB88-vdW": [11.0, 11.2, 11.3], "RPBE": [10.5, 10.7, 10.9], "range": [0.7, 0.6, 0.5], "range_without_RPBE": [0.2, 0.1, 0.1]}}}, "in_rev-vdW-DF2": {"apart": {"MoBr*": "Mo to 2 Mo and 5 Si", "H*": "H to 1 Si", "Mo*": "Mo to 2 Mo and 5 Si", "HBr*": "no bond to the slab"}, "along_the_path": {"before": {"eV_against_the_top_on_the_structures_mesh": -1.94, "parting_Mo1–Br2_Å": 2.43, "forming_Br2–H3_Å": 5.83, "bonded": "Mo to 2 Mo and 5 Si; H to 1 Si"}, "top": {"eV_against_the_top_on_the_structures_mesh": 0.0, "parting_Mo1–Br2_Å": 4.38, "forming_Br2–H3_Å": 1.66, "bonded": "Mo to 2 Mo and 5 Si; H to 1 Si"}, "after": {"eV_against_the_top_on_the_structures_mesh": -0.13, "parting_Mo1–Br2_Å": 5.21, "forming_Br2–H3_Å": 1.46, "bonded": "Mo to 2 Mo and 5 Si"}}, "at_the_top": {"bonds_to_the_slab_Å": {"Mo1–Si(s)": [2.45, 2.47, 2.48, 2.49, 2.52], "Mo1–Mo(s)": [3.11, 3.27], "H3–Si(s)": [1.86]}, "own_bonds_Å": {"Br2–H3": 1.66}, "bader_charge_e": -0.23, "bader_charges_e": {"Mo1": 0.08, "Br2": -0.34, "H3": 0.04}, "work_function_eV": {"clean": 4.58, "with_it": 4.69}, "d_band_centre_of_the_bonded_atoms_when_clean_eV": -0.28, "largest_move_of_a_slab_atom_Å": 0.38, "wavenumbers_cm-1": "217i 25 66 167 182 208 315 488 719", "structure_Å": "Mo1 0.00 0.00 0.70; Br2 2.19 -3.31 2.56; H3 2.33 -4.09 1.11; Si(s) 0.10 -0.04 -1.77; Mo(s) 2.55 -0.82 -1.16; Mo(s) -0.69 2.41 -1.15; Si(s) -1.54 -1.60 -0.49; Si(s) 1.69 1.48 -0.33; Si(s) 0.84 -2.26 0.08; Si(s) -2.24 0.81 0.12; Si(s) 1.73 -4.87 -0.48"}}, "run_times": ["a search for a fragment's poses with the learned potential PET-MAD (86 atoms): 186 s on 16 vCPUs (AMD EPYC).", "a search for a step's saddles with the learned potential PET-MAD (87 atoms): 2,513 s on 16 vCPUs (AMD EPYC).", "rev-vdW-DF2 search for a saddle and its ends in our DFT code, with the learned potential PET-MAD choosing the steps, 2 runs (87 atoms): 520 to 1,316 s each on 16 vCPUs (AMD EPYC).", "rev-vdW-DF2 relaxation of a slab in our DFT code (84 atoms): 23 s on 16 vCPUs (AMD EPYC).", "rev-vdW-DF2 single point on a slab in our DFT code, with a search for lower electronic states, 3 runs (84 to 87 atoms): 16 to 332 s each on 16 vCPUs (AMD EPYC).", "r²SCAN+rVV10 single point on a slab in our DFT code, with a search for lower electronic states, 2 runs (84 to 87 atoms): 92 to 118 s each on 16 vCPUs (AMD EPYC).", "optB88-vdW single point on a slab in our DFT code, with a search for lower electronic states, 2 runs (84 to 87 atoms): 29 to 51 s each on 16 vCPUs (AMD EPYC).", "RPBE single point on a slab in our DFT code, with a search for lower electronic states, 2 runs (84 to 87 atoms): 36 to 41 s each on 16 vCPUs (AMD EPYC).", "searches for saddles and their ends with a learned potential, and not DFT (87 atoms): 26 s on one shared H100.", "rev-vdW-DF2 force constants of an adsorbate by finite differences in our DFT code (87 atoms): 285 s on 16 vCPUs (AMD EPYC)."]}